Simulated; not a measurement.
{"series": "dissociative adsorption, as the crystal changes (reaction: Ga(C₂H₅)₃(g) → Ga(C₂H₅)₂* + C₂H₅*; face: (001)-2×4 with mixed dimers; cover of the other sites: none; site: the two atoms of one dimer)", "what_changes": "the crystal", "about": "These values are gathered from the members' own records, and the series may have further members that aren't given here. A pair of members is compared in the methods that have both. The methods disagree on it if two put it in opposite orders, each by more than any stated margin, and it's otherwise too close to tell if one is within that margin. Signs are counted likewise. A percentage is null where the mean size is within the margin. Agreement between methods doesn't show that they're right.", "quantities": [{"quantity": "the adsorption energy, in eV", "methods_and_checks": ["Plane-wave PAW DFT on slabs in the DFT code, with no zero-point terms. A learned potential proposed the structures, r²SCAN+rVV10 converged them, and any other method is a single point on those. This sort of step missed our check against measurements. Against 3 measured activation energies of hydrides' and HCl's sticking on Si(001) and Ge(001), with zero-point terms added and the lowest of our mechanisms for each, r²SCAN+rVV10 was off by 0.33 eV on average (98% of their mean size), and too low in each. On the same structures the error was 0.26 eV (77%) in HSE06-D3(BJ), 0.21 eV (62%) in rev-vdW-DF2, 0.19 eV (57%) in RPBE. An apparent activation energy of sticking is only a rough measure of the saddle's energy from the gas. RPBE has no dispersion term, so can put a state that dispersion binds, as it does a large adsorbed molecule, far too high. The methods' agreement is therefore also counted without it."], "members": [{"member": "GaP, at the two atoms of one dimer (bare Ga and bare P)", "r²SCAN+rVV10": -1.16, "HSE06-D3(BJ)": -1.28, "rev-vdW-DF2": -0.96, "RPBE": 0.03, "ωB97M-V": -1.14}, {"member": "InP, at the two atoms of one dimer (bare In and bare P)", "note": "Its own record lists a doubt.", "r²SCAN+rVV10": -1.14, "HSE06-D3(BJ)": -1.27, "rev-vdW-DF2": -0.92, "RPBE": 0.01, "ωB97M-V": -1.12}], "agreement": {"margin": 0.03, "all methods but RPBE": {"on_each_member's_sign": {"agree": 2, "disagree": 0}, "on_each_pair's_order": {"agree": 0, "disagree": 0, "too_close_to_tell": 1}}, "all methods": {"on_each_member's_sign": {"agree": 0, "disagree": 0, "too_close_to_tell": 2}, "on_each_pair's_order": {"agree": 0, "disagree": 0, "too_close_to_tell": 1}}, "HSE06-D3(BJ) against r²SCAN+rVV10": {"on_each_member's_sign": {"agree": 2, "disagree": 0}, "on_each_pair's_order": {"agree": 0, "disagree": 0, "too_close_to_tell": 1}, "mean_difference": -0.125, "mean_absolute_difference_as_percent_of_the_mean_size": 10.9, "mean_absolute_difference_in_changes_between_members_as_percent_of_their_mean_size": null}, "rev-vdW-DF2 against r²SCAN+rVV10": {"on_each_member's_sign": {"agree": 2, "disagree": 0}, "on_each_pair's_order": {"agree": 0, "disagree": 0, "too_close_to_tell": 1}, "mean_difference": 0.21, "mean_absolute_difference_as_percent_of_the_mean_size": 18.3, "mean_absolute_difference_in_changes_between_members_as_percent_of_their_mean_size": null}, "ωB97M-V against r²SCAN+rVV10": {"on_each_member's_sign": {"agree": 2, "disagree": 0}, "on_each_pair's_order": {"agree": 0, "disagree": 0, "too_close_to_tell": 1}, "mean_difference": 0.02, "mean_absolute_difference_as_percent_of_the_mean_size": 1.7, "mean_absolute_difference_in_changes_between_members_as_percent_of_their_mean_size": null}, "RPBE against r²SCAN+rVV10": {"on_each_member's_sign": {"agree": 0, "disagree": 0, "too_close_to_tell": 2}, "on_each_pair's_order": {"agree": 0, "disagree": 0, "too_close_to_tell": 1}, "mean_difference": 1.17, "mean_absolute_difference_as_percent_of_the_mean_size": 101.7, "mean_absolute_difference_in_changes_between_members_as_percent_of_their_mean_size": null}}}, {"quantity": "the reaction energy, in eV", "methods_and_checks": ["Plane-wave PAW DFT on slabs in the DFT code, with no zero-point terms. A learned potential proposed the structures, r²SCAN+rVV10 converged them, and any other method is a single point on those. This sort of step missed our check against measurements. Against 3 measured activation energies of hydrides' and HCl's sticking on Si(001) and Ge(001), with zero-point terms added and the lowest of our mechanisms for each, r²SCAN+rVV10 was off by 0.33 eV on average (98% of their mean size), and too low in each. On the same structures the error was 0.26 eV (77%) in HSE06-D3(BJ), 0.21 eV (62%) in rev-vdW-DF2, 0.19 eV (57%) in RPBE. An apparent activation energy of sticking is only a rough measure of the saddle's energy from the gas. RPBE has no dispersion term, so can put a state that dispersion binds, as it does a large adsorbed molecule, far too high. The methods' agreement is therefore also counted without it."], "members": [{"member": "GaP, at the two atoms of one dimer (bare Ga and bare P)", "note": "In RPBE another of its products lies lower.", "r²SCAN+rVV10": -1.69, "HSE06-D3(BJ)": -1.86, "rev-vdW-DF2": -1.51, "RPBE": -0.64, "ωB97M-V": -1.69}, {"member": "InP, at the two atoms of one dimer (bare In and bare P)", "note": "Its own record lists a doubt. In RPBE another of its products lies lower.", "r²SCAN+rVV10": -1.44, "HSE06-D3(BJ)": -1.61, "rev-vdW-DF2": -1.25, "RPBE": -0.4, "ωB97M-V": -1.47}], "agreement": {"margin": 0.03, "all methods but RPBE": {"on_each_member's_sign": {"agree": 2, "disagree": 0}, "on_each_pair's_order": {"agree": 1, "disagree": 0}}, "all methods": {"on_each_member's_sign": {"agree": 2, "disagree": 0}, "on_each_pair's_order": {"agree": 1, "disagree": 0}}, "HSE06-D3(BJ) against r²SCAN+rVV10": {"on_each_member's_sign": {"agree": 2, "disagree": 0}, "on_each_pair's_order": {"agree": 1, "disagree": 0}, "mean_difference": -0.17, "mean_absolute_difference_as_percent_of_the_mean_size": 10.9, "mean_absolute_difference_in_changes_between_members_as_percent_of_their_mean_size": 0.0}, "rev-vdW-DF2 against r²SCAN+rVV10": {"on_each_member's_sign": {"agree": 2, "disagree": 0}, "on_each_pair's_order": {"agree": 1, "disagree": 0}, "mean_difference": 0.185, "mean_absolute_difference_as_percent_of_the_mean_size": 11.8, "mean_absolute_difference_in_changes_between_members_as_percent_of_their_mean_size": 4.0}, "ωB97M-V against r²SCAN+rVV10": {"on_each_member's_sign": {"agree": 2, "disagree": 0}, "on_each_pair's_order": {"agree": 1, "disagree": 0}, "mean_difference": -0.015, "mean_absolute_difference_as_percent_of_the_mean_size": 1.0, "mean_absolute_difference_in_changes_between_members_as_percent_of_their_mean_size": 12.0}, "RPBE against r²SCAN+rVV10": {"on_each_member's_sign": {"agree": 2, "disagree": 0}, "on_each_pair's_order": {"agree": 1, "disagree": 0}, "mean_difference": 1.04, "mean_absolute_difference_as_percent_of_the_mean_size": 66.8, "mean_absolute_difference_in_changes_between_members_as_percent_of_their_mean_size": 4.0}}}]}